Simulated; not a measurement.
{"formula": "CuGa3As2Te2", "space_group": "P-4m2", "property": "point defect", "of": {"defect": "Mg on Cu's site"}, "method": {"name": "HSE06 supercell at one k-point, with the atoms held where r²SCAN+rVV10 left them after a search in PBEsol, and corrected for its size", "program": "VASP 6.6.1, with our DFT code for the band gap and the permittivities, and pydefect 0.10.1 for the correction", "known_error": "Twenty donors' levels were 0.13 eV from measured ones on average, but the eight deeper than 0.1 eV were 0.3 off and the worst 1.2."}, "notes": ["Only the nearest neighbours are listed, so longer bonds may be left out.", "A shallow level's depth isn't the hybrid's own, since the model takes its mass and permittivity from the study in r²SCAN.", "The remaining notes are on the crystal's structure and ground state.", "r²SCAN+rVV10 puts Cu's and Ag's filled d levels too high, so such a compound's gap is typically 0.6 to 1.1 eV too narrow, and can close.", "With spin–orbit coupling a gap in r²SCAN+rVV10 is usually too narrow, so it needn't be nearer the real one than the gap without."], "caution": "Some of these results are doubtful; see the notes after them.", "values": {"host_band_gap_eV": 0.93, "stable_charges": [1, 0], "transition_levels": [{"charges": "+1/0", "above_valence_band_eV": 0.93, "below_conduction_band_eV": 0.0, "kind": "shallow donor"}]}, "structure": {"cell": {"a": 4.098, "c": 11.733}, "sites": [["Cu", "1a", 0, 0, 0], ["Ga", "1d", 0, 0, 0.5], ["Ga", "2f", 0.5, 0.5, 0.2653], ["As", "2g", 0, 0.5, 0.3822], ["Te", "2g", 0, 0.5, 0.8742]], "relaxed_in": "r²SCAN+rVV10", "starting_structure": "a calculated one, made by putting other elements into a structure from the Materials Project or the Crystallography Open Database and relaxing it with the learned potential PET-OMat"}, "ground_state": {"method": "r²SCAN+rVV10", "program": "our DFT code", "energy_above_hull_meV_per_atom": 16, "magnetic_order": "none"}, "notes_on_the_results": {"notes": ["Charges from +1 to −1 were calculated, in a supercell of 64 atoms whose images lie 11.6 Å apart. There, at one mean-value k-point, away from Γ, VASP relaxed ten defect structures with PBEsol, and then, with r²SCAN+rVV10, the best at each charge that the defect held. A relaxation stops, often at its first step in the second functional, once it is predicted to gain under 4 meV more in the first or 8 meV in the second, and that gain is counted. One that runs out of steps may have up to 50 meV left. The size correction (after Kumagai and Oba) uses a static permittivity of 12.3 to 12.5 by axis, from our DFT code's perturbation theory with r²SCAN. That functional gives this crystal a direct gap of only 0.42 eV, so the permittivity is a rough one, from a coarse k-mesh that avoids the points of high symmetry.", "VASP then ran HSE06 on two of the defect's structures and on the perfect cell, with the atoms held. Those are the states that were stable in r²SCAN or might become so, and the hybrid hasn't tested any other charge. The valence-band top is the perfect cell's highest level, moved by r²SCAN's step from its k-point to the true top, and the gap of 0.9 eV is HSE06's by our DFT code. These values leave out spin–orbit coupling, which narrows the ground state's gap by 0.12 eV.", "As the Fermi level rises through the gap, the defect's charge goes from +1 to 0. (+1/0) is shallow: no deeper state of its electron was found, and a hydrogen-like model with a calculated band mass of 0.082 free-electron masses binds it by under 0.01 eV. No negative state was found to be stable in the gap.", "Counting from the valence-band top, the study from r²SCAN+rVV10's energies, in the same gap, has (+1/0) shallow, under 0.01 eV from the conduction-band bottom by a hydrogen-like model.", "At a charge of +1, it has 4 Te at 2.69 Å, where Cu had 4 Te at 2.53 Å.", "In HSE06 some of the charge is in a band at a charge of 0, so that state is left out.", "At a charge of −1 the extra electrons spread widely from each of the search's usual starting structures that settled in PBEsol, whose conduction band lies too low. So four distorted starting structures were relaxed again at a k-point where that band lies 0.78 eV higher. None gave a settled structure with those electrons localised in the gap. A DX centre isn't ruled out.", "These further numbers aren't settled. A state at a charge of 0 isn't counted, since some of the charge is in a band. If it is counted, then by HSE06's own states, at +1 and 0, (+1/0) lies 0.23 eV inside the conduction band. The energy of so spread an electron depends on the cell. At its one k-point, the perfect crystal's lowest empty level lies 0.45 eV above the conduction-band bottom, and the electron gains up to 0.08 eV by exchange with itself."]}, "run_times": {"this_property": ["Our DFT code, r²SCAN single point, 2 runs (8 atoms): 11 s (50 k-points) and 14 s (196 k-points) on 4 vCPUs (AMD EPYC).", "Our DFT code, r²SCAN single point with band energies, 3 runs (8 atoms): from 11 s (147 k-points, bands at 4 k-points) to 30 s (128 k-points, bands at 85 k-points) on 4 vCPUs (AMD EPYC), summing to 54 s.", "Our DFT code, HSE06 single point with band energies (8 atoms, 147 k-points, bands at 3 k-points): 2.0 min on 16 vCPUs (AMD EPYC).", "Our DFT code, HSE06 single point (8 atoms, 147 k-points): 60 s on 16 vCPUs (AMD EPYC).", "Our DFT code, r²SCAN DFPT permittivity and Born charges with their ground state (8 atoms, 50 k-points): 6.3 min on 4 vCPUs (AMD EPYC).", "Our DFT code, r²SCAN DFPT Γ-point phonons with their ground state (8 atoms, 50 k-points): 22 min on 4 vCPUs (AMD EPYC).", "pydefect, finite-size charge corrections, 10 runs: 2 to 4 s each on 4 vCPUs (AMD EPYC), summing to 33 s.", "Its runs, timed or not, include those on the perfect crystal, and the semilocal search for the defect's structures."]}}